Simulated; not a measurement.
{"fragment": "Al(N(CH3)2)3F", "formula": "AlC6H18N3F", "face": "RuAl(100)", "about": "Part of a network of reactions for the thermal atomic layer deposition of RuAl on itself. The slab was cut from the crystal at rev-vdW-DF2's lattice (a = 2.993 Å), and is 8.8 Å thick, with its lowest 57% of atoms held and Al outermost. In rev-vdW-DF2 it had the lowest surface energy of 8 endings of 5 low-index faces that aren't polar, each in its smallest cell, at chemical potentials midway between those of the film's equilibria with its two neighbouring solids. In rev-vdW-DF2's tests of this slab with Cl, CO and an adatom, a finer k-mesh than the energies' moved an energy of adsorption by up to 0.02 eV (0.9%), a wider cell (where the site was the same) by 0.02 eV (0.9%), and more held layers by 0.02 eV (1.2%), where the percentages are of those energies' mean size.", "method": "Plane-wave PAW DFT. rev-vdW-DF2 made the structures and vibrations, from starts that learned potentials proposed, and r²SCAN+rVV10, optB88-vdW and RPBE are single points on those structures. optB88-vdW is close kin to rev-vdW-DF2, so their agreement shows little, and RPBE has no dispersion, so it binds large fragments too weakly. A star marks what is adsorbed. Each fragment is alone in its cell on a clean face, where a film that grows is crowded and rough. Energies are electronic, with no zero-point energy unless they say so. The slab is Al72Ru54, with its lowest 72 atoms held, in a cell of 1.61 nm² by 27.5 Å, with a dipole correction. Its k-mesh is 2×2 shifted for structures and 3×3 for energies, which are extrapolated from a Gaussian smearing of 0.2 eV. Each energy had a search for lower electronic states. rev-vdW-DF2's also tested for a magnet, and the other methods have spin only where it found one. Free molecules and solids were relaxed in rev-vdW-DF2 too, in cells and meshes of their own, and each method has one cutoff for them and the slab. Atoms count as bonded within 1.22 times the sum of their covalent radii plus 0.1 Å, and hollows of different stacking aren't told apart. Wavenumbers are with the slab held still, so by the reduced mass the stretch of a bond to one of its atoms is too low, by up to about half where that atom is much the lighter.", "search": "The learned potential PET-MAD relaxed 112 starts, which were made by docking it at random sites. It then tried 96 changes to the lowest. Another learned potential relaxed 144 more starts. DFT relaxed 3 of the proposed structures.", "known_errors": ["Against 9 binding energies of H, O and small molecules on Ru, Rh and Ir, derived from measurements, the mean absolute error was 0.33 eV (29% of the mean size) in rev-vdW-DF2, 0.49 (43%) in r²SCAN+rVV10, 0.33 (29%) in optB88-vdW and 0.29 (25%) in RPBE. In rev-vdW-DF2, all of them were too strong. RPBE's error is mostly that of NH₃ and two alkanes, which it binds too weakly or not at all. In rev-vdW-DF2, 7 differences between them of over 0.2 eV (0.61 on average) were 25% off, and 100% had the right sign. So rev-vdW-DF2 missed our pass mark (0.2 eV and 25%, with differences under 50% off and 85% right in sign). Trends between faces are barely tested. No measured case had a halogen, a precursor or a large ligand, or was on Mo or a compound.", "In all 26 whole reactions that were checked against tabulated enthalpies (of metal halides, carbonyls and RuO₄), all four methods put the way from the gaseous precursor to the film too far uphill, by a mean 1.6 to 1.9 eV a molecule (47% to 57% of the mean size). Their spread doesn't show this error, and how it's shared among the steps is unknown.", "A random 75 early fragments were searched again, about three times as hard and from another seed. In rev-vdW-DF2 that found a state over 0.1 eV lower (3% of a mean formation energy) in 6 of them, by at most 0.8 eV. The larger ones among them had had about 50 to 65 starts on PET-MAD, where later ones have 112."], "first_starts_that_became_something_else_on_PET-MAD": {"Al(N(CH3)2)3* + F*": 6, "Al(N(CH3)2)2F* + N(CH3)2*": 2}, "formation_energy_eV": {"reaction": "Al(solid) + 6 CH4(g) + 3 NH3(g) + HF(g) → Al(N(CH3)2)3F* + 8 H2(g)", "rev-vdW-DF2": -0.26, "r²SCAN+rVV10": 0.22, "optB88-vdW": -0.82, "RPBE": 3.51, "range": "4.33 eV, 360% of their mean size (1.04 eV without RPBE)", "signs": "differ"}, "in_rev-vdW-DF2": {"bonded": "Al to 1 Al; N to 1 Al (×3)", "bonds_to_the_slab_Å": {"Al1–Al(s)": [2.99], "N6–Al(s)": [2.08], "N15–Al(s)": [2.08], "N24–Al(s)": [2.07]}, "own_bonds_Å": {"Al1–N6": 1.99, "C2–N6": 1.49, "N6–C7": 1.49, "Al1–N15": 1.99, "C11–N15": 1.49, "N15–C16": 1.49, "Al1–N24": 1.92, "C20–N24": 1.48, "N24–C25": 1.48, "Al1–F29": 1.7}, "bader_charge_e": -1.24, "bader_charges_e": {"Al1": 2.43, "C2": 0.28, "N6": -1.47, "C7": 0.28, "C11": 0.28, "N15": -1.47, "C16": 0.28, "C20": 0.28, "N24": -1.5, "C25": 0.27, "F29": -0.88}, "work_function_eV": {"clean": 3.39, "with_it": 3.18}, "largest_move_of_a_slab_atom_Å": 0.25, "poses_and_their_eV_above_it_on_the_structures_mesh": [["Al to 1 Al; N to 1 Al (×3)", 0.0], ["Al to 1 Al; N to 1 Al (×2); F to 1 Al", 0.13], ["Al to 1 Al; N to 1 Al (×2); F to 1 Al", 0.29]], "structure_Å": "Al1 0.00 0.00 2.66; C2 -2.89 -0.12 3.05; H3 -3.15 0.85 2.62; H4 -3.79 -0.75 2.99; H5 -2.62 0.02 4.11; N6 -1.79 -0.78 2.29; C7 -1.77 -2.17 2.81; H8 -1.03 -2.79 2.27; H9 -2.75 -2.65 2.66; H10 -1.53 -2.18 3.89; C11 1.71 -2.20 2.80; H12 0.96 -2.79 2.26; H13 1.48 -2.21 3.87; H14 2.68 -2.71 2.64; N15 1.78 -0.80 2.29; C16 2.89 -0.18 3.07; H17 3.19 0.78 2.65; H18 3.78 -0.84 3.01; H19 2.62 -0.05 4.13; C20 -1.15 2.61 2.78; H21 -2.08 2.29 2.29; H22 -1.24 2.46 3.87; H23 -1.02 3.69 2.59; N24 0.01 1.87 2.23; C25 1.20 2.57 2.77; H26 1.29 2.43 3.86; H27 1.11 3.66 2.57; H28 2.12 2.22 2.28; F29 0.00 -0.07 4.37; Al(s) 0.00 1.65 0.17; Al(s) -2.07 -0.62 0.24; Al(s) 2.08 -0.62 0.24"}, "run_times": ["a search for a fragment's poses with the learned potential PET-MAD (155 atoms): 1,805 s on 16 vCPUs (Intel Xeon).", "relaxations with a learned potential, and not DFT (155 atoms): 36 s on one shared H100.", "rev-vdW-DF2 relaxation of a slab, 4 runs (126 to 155 atoms): 84 to 366 s each on 16 vCPUs (AMD EPYC, Intel Xeon).", "rev-vdW-DF2 single point on a slab, with a search for lower electronic states, 3 runs (126 to 155 atoms): 52 to 442 s each on 16 vCPUs (AMD EPYC).", "r²SCAN+rVV10 single point on a slab, with a search for lower electronic states, 2 runs (126 to 155 atoms): 206 to 325 s each on 16 vCPUs (AMD EPYC).", "optB88-vdW single point on a slab, with a search for lower electronic states, 2 runs (126 to 155 atoms): 91 to 272 s each on 16 vCPUs (AMD EPYC, Intel Xeon).", "RPBE single point on a slab, with a search for lower electronic states, 2 runs (126 to 155 atoms): 63 to 191 s each on 16 vCPUs (AMD EPYC, Intel Xeon).", "rev-vdW-DF2 force constants of an adsorbate by finite differences in the DFT code, 5 runs (155 atoms): 804 to 3,493 s each on 16 vCPUs (AMD EPYC, Intel Xeon)."]}